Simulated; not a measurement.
{"formula": "LiCl", "space_group": "Fm-3m", "property": "relaxed structure and ground state", "method": {"name": "r²SCAN+D3", "program": "dft", "in_general": "The crystal is relaxed with density functional theory in a plane-wave PAW code, using r²SCAN+D3, with spin. That is r²SCAN, a meta-GGA functional, with the D3(BJ) correction for dispersion forces. DFT starts from a learned potential's guess (PET-MAD or PET-OMat) where that lies near the starting structure, and from the starting structure too where the guess goes far. A few collinear magnetic orders are tried wherever a moment survives, and the relaxation keeps the starting symmetry unless such an order lowers it. All this is at 0 K, for perfectly ordered crystals, without zero-point energy, spin–orbit coupling or a Hubbard U. D3 adds an attraction between pairs of atoms, whose strength goes by their elements and their numbers of neighbours. It is used with Becke–Johnson damping and without its three-body term. D4 has one, but its pair terms differ too, since they depend on charges and have other fitted numbers. In the binding between layers, chains or molecules, that difference outweighed the triples in about half of 38 crystals that we compared. For some elements the pairs' strength can change abruptly with the number of neighbours, which put steps of up to 75 meV per atom in the energies of their measured crystals as we scaled the cells. Such steps turned up with Cr, Mn, Fe, Co, Ni, Ge, Mo, Tc, Ru, Pd, In, Sn, W, Re, Tl and Pb, though seldom with some of them."}, "values": {"volume_Å3_per_atom": 16.2, "density_g_per_cm3": 2.17, "formation_energy_eV_per_atom": -2.138, "band_gap_eV": 7.48, "least_direct_gap_eV": 7.48, "magnetic_order": "none"}, "structure": {"cell": {"a": 5.061}, "sites": [["Li", "4a", 0, 0, 0], ["Cl", "4b", 0.5, 0.5, 0.5]], "relaxed_in": "r²SCAN+D3", "starting_structure": "a measured one from the Crystallography Open Database", "before_relaxation": {"space_group": "Fm-3m", "cell": {"a": 5.143}, "sites": [["Li", "4a", 0, 0, 0], ["Cl", "4b", 0.5, 0.5, 0.5]]}}, "measured": ["Measured at an unlisted temperature: a = 5.143 Å (Physikalische Zeitschrift 24, 209, 1923; COD 1010326). Cells that old were often given in kX units, and so may be 0.2% too short. The relaxed volume is 4.7% smaller."], "notes_on_the_results": {"notes": ["Relaxed LiCl: space group Fm-3m, 2 atoms in the primitive cell, 16.20 Å³ per atom, 2.17 g/cm³", "Neighbours: Li has 6 Cl at 2.53 Å [LiCl₆ octahedron]. Cl has 6 Li at 2.53 Å. The shortest Li–Li distance is 3.58 Å.", "Formation energy: −2.138 eV per atom, from bcc Li (space group Im-3m) and Cl₂ molecules.", "Magnetism: no moments survive from a start with parallel spins.", "Band gap (r²SCAN+D3): 7.48 eV, direct, at Γ."]}, "run_times": {"this_calculation": ["r²SCAN+D3 single point, 2 runs (2 atoms): 2 s (11×11×11 k-mesh) and 4 s (7×7×7 k-mesh, spin-polarised) on 4 vCPUs (Intel Xeon).", "r²SCAN+D3 relaxation (2 atoms, 7×7×7 k-mesh, 4 steps): 7 s on 4 vCPUs (Intel Xeon).", "r²SCAN+D3 single point with band energies, 2 runs (2 atoms, 7×7×7 k-mesh): 1 s (bands at 72 k-points) and 3 s (bands at 9 k-points) on 4 vCPUs (Intel Xeon).", "s-dftd3, D3 dispersion energies at several volumes (2 atoms): 1 s on 4 vCPUs (AMD EPYC).", "Together these used 72 vCPU-seconds."]}}